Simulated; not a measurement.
{"formula": "Ce2PuN3", "space_group": "Immm", "property": "band gap", "method": {"name": "HSE06, without phonons or spin–orbit coupling", "program": "dft", "known_error": "In our tests HSE06 left no gap in two magnets that are measured to have one of about 1 eV or more."}, "notes": ["The calculation keeps the crystal's symmetry, so it could miss a gap that needs orbitals or charges to order, or atoms to pair.", "The remaining notes are on the crystal's structure and ground state.", "r²SCAN leaves the 4f electron of trivalent Ce at the Fermi level, which can make an insulator a metal. A partly filled 4f shell has several states in r²SCAN, and a calculation can end in one that is up to 0.1 eV per atom above the lowest.", "A partly filled 5f shell has several states in r²SCAN, and a calculation can end in one that is up to 0.1 eV per atom above the lowest, with another gap and another ranking of the magnetic orders. In our tests, r²SCAN's volumes for metals with moments on plutonium ran from 6% too small to 10% too large.", "The ground state's moments on plutonium are the spins alone, without the orbital moments that spin–orbit coupling brings. The real moments on plutonium, and their order, may be quite different, and in many such metals they vanish.", "DFT can miss strong correlation in the 5f bands of plutonium, so the real states at the Fermi level may be quite different.", "r²SCAN can give a metal moments that are too large, or that the real one lacks, and can choose the wrong order."], "values": {"band_gap_eV": 0.0}, "structure": {"cell": {"a": 3.554, "b": 5.036, "c": 10.687}, "sites": [["Ce", "4i", 0, 0, 0.3336], ["Pu", "2a", 0, 0, 0], ["N", "2d", 0.5, 0, 0.5], ["N", "4j", 0.5, 0, 0.1643]], "relaxed_in": "r²SCAN", "starting_structure": "a calculated one from the Alexandria database"}, "ground_state": {"method": "r²SCAN", "program": "dft", "energy_above_hull_meV_per_atom": 10, "band_gap_eV": 0.0, "band_gap_with_spin_orbit_eV": 0.0, "magnetic_order": "antiferromagnetic"}, "run_times": {"this_property": ["HSE06 single point with band energies, 4 runs (12 atoms, 72 k-points, bands at 10 k-points, spin-polarised): 10 to 21 min each on 16 vCPUs, summing to 61 min.", "PBEsol+U single point, 3 runs (12 atoms, 18 k-points, spin-polarised): 33 to 57 s each on 4 vCPUs (Intel Xeon), summing to 2.3 min.", "PBEsol+U search for the lowest filling of the orbitals (12 atoms, 18 k-points, spin-polarised, light settings): 7.7 min on 4 vCPUs (Intel Xeon).", "Together these used 17 vCPU-hours."]}}